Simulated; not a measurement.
{"formula": "MgCrSi2O6", "space_group": "P2_1/c", "property": "magnetic ground state among collinear orders", "method": {"name": "r²SCAN+U (U = 1 eV on Cr)", "program": "dft", "known_error": "On oxides and halides with a U in our tests, it told rightly whether a magnet has a net moment or is an antiferromagnet in 158 of 184, missed measured ordered moments by 0.3 μB on average, and gave an order to 10 of 11 that really have none. Its competing phases and elements may have used any of our builds. Put on one zero, their energies agreed within 0.13 meV per atom in nine of ten, but about one magnetic run in fifty ended in another state."}, "notes": ["The moments are spins alone, and a site's is that within a sphere whose radius is about 0.4 of its atom's shortest bond.", "In our tests on oxides, the gap in r²SCAN with a U missed measured ones by 0.5 eV on average, and was about as often too wide as too narrow."], "caution": "Some of these results are doubtful; see the notes after them.", "structure": {"cell": {"a": 9.381, "b": 9.25, "c": 5.179, "beta": 101.85}, "sites": [["Mg", "4e", 0.2524, -0.0102, 0.0403], ["Cr", "4e", 0.2537, 0.1499, 0.534], ["Si", "4e", 0.0367, 0.6634, 0.7305], ["Si", "4e", 0.44, 0.6605, 0.1624], ["O", "4e", 0.0985, 0.726, 0.476], ["O", "4e", 0.1095, 0.5084, 0.7734], ["O", "4e", 0.1416, 0.1672, 0.8314], ["O", "4e", 0.3478, 0.5274, 0.238], ["O", "4e", 0.3863, 0.1328, 0.266], ["O", "4e", 0.3973, 0.7002, 0.8402]], "relaxed_in": "r²SCAN+U (U = 1 eV on Cr)", "starting_structure": "a calculated one from the Materials Project"}, "values": {"magnetic_order": "antiferromagnetic", "kind_of_order_is_decided_in_this_method": true, "net_moment_μB_per_formula_unit": 0.0, "site_moments_μB": {"Cr": [3.14, -3.14]}, "list_of_orders": [{"order": "the ground state's order (spins opposed in all of the Cr–Cr pairs at 3.22 Å, all at 5.41 Å and all at 5.44 Å)", "energy_meV_per_magnetic_atom": -14.2}, {"order": "spins opposed in all of the Cr–Cr pairs at 3.22 Å, all at 5.41 Å and none at 5.44 Å", "energy_meV_per_magnetic_atom": -14.2}, {"order": "spins opposed in all of the Cr–Cr pairs at 3.22 Å, none at 5.41 Å and all at 5.44 Å", "energy_meV_per_magnetic_atom": -13.3}, {"order": "spins opposed in all of the Cr–Cr pairs at 3.22 Å, none at 5.41 Å and none at 5.44 Å", "energy_meV_per_magnetic_atom": -13.2}, {"order": "parallel spins", "energy_meV_per_magnetic_atom": 0}]}, "ground_state": {"method": "r²SCAN+U", "program": "dft", "energy_above_hull_meV_per_atom": 74}, "notes_on_the_results": {"notes": ["By their coarse meshes of k-points, the list's energies can be several meV off.", "The crystal's relaxation moved far from the starting structure.", "Another structure of this formula, one from the Materials Project in space group Pbca, lies 36 meV per atom below the crystal.", "The lowest calculated mixture of competing phases rests on the fitted energy of Cr, with which that metal's compounds are usually off by 0.1 eV for each of its atoms, and seldom by over 0.3. Alloys and other metal-rich compounds of Cr are left out in r²SCAN+U, and one of them might lower the mixture.", "Spins are opposed in all of the Cr–Cr pairs at 3.18 Å. The spins form alternating (1 0 −1) layers, 2.4 Å apart.", "This is the lowest state found from 13 collinear starts. The list's distances and energies, per Cr, are from rougher runs with fewer k-points, on the structure relaxed from parallel spins. With the two compared states relaxed and with the full k-points, this state lies 17.2 meV per Cr below parallel spins. The list leaves out further states, from −7.3 up.", "The electrons with a U may settle in several states, and this is the lowest that a search found in this cell."]}}